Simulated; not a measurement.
{"formula": "TaMnCoRu", "space_group": "F-43m", "property": "Bader charges", "method": {"name": "r²SCAN, with Bader's analysis of the density", "program": "our DFT code", "known_error": "In our tests on over 100 crystals, our DFT code's and VASP's mean charges of an element differed by 0.01 e in the median, and by about 0.3 e at most, in perchlorates, where our DFT code's match a calculation with all the electrons."}, "notes": ["A Bader charge is not an oxidation state: in a salt it's usually smaller, and in an alloy it also counts how the atoms share the space.", "Our own script averages the atoms' charges, and gives any maximum of the density on a bond between two like atoms of a non-metal or metalloid to those atoms.", "Electrons between the atoms, as in an electride, count as an atom's unless the density has a maximum there.", "The values leave out spin–orbit coupling.", "The remaining notes are on the crystal's structure and ground state.", "r²SCAN puts the magnetic metals Cr, Fe and Co too low in energy beside many of their compounds, so one that has been made can seem unstable, most of all where that element is among its competing phases.", "r²SCAN can give a metal moments that are too large, or that the real one lacks, and can choose the wrong order."], "values": {"mean_charges_e": {"Ta": 1.21, "Mn": 0.58, "Co": -0.53, "Ru": -1.26}, "mean_basin_volumes_Å3": {"Ta": 13.5, "Mn": 11.0, "Co": 13.4, "Ru": 18.4}}, "structure": {"cell": {"a": 6.082}, "sites": [["Ta", "4a", 0, 0, 0], ["Mn", "4b", 0.5, 0.5, 0.5], ["Co", "4c", 0.25, 0.25, 0.25], ["Ru", "4d", 0.75, 0.75, 0.75]], "relaxed_in": "r²SCAN", "starting_structure": "a calculated one from the Alexandria database"}, "ground_state": {"method": "r²SCAN", "program": "our DFT code", "energy_above_hull_meV_per_atom": 28, "magnetic_order": "ferromagnetic"}, "run_times": {"this_property": ["Our DFT code, r²SCAN single point with Bader charges (4 atoms, 16×16×16 k-mesh, spin-polarised): 48 s on 4 vCPUs (AMD EPYC)."]}}